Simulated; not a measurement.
{"formula": "Ca2CuZn2As3", "space_group": "P6_3/mmc", "property": "phonon spectrum", "method": {"name": "harmonic phonons by finite displacements in r²SCAN", "program": "The DFT code for the forces and phonopy 4.13 for the interpolation, with our own scripts for the force constants and sums", "known_error": "In our tests of r²SCAN on insulators without moments, the highest optical frequency at Γ, without any longitudinal shift, was typically 1.3% from the measured one (91 crystals) and the entropy at 298 K 1.2% (62), with nine in ten within about 6 and 4%, but one soft polar mode was 30% too low."}, "notes": ["The force constants are from frozen waves at 4 distinct wavevectors, on a superlattice that is at least 8 Å across.", "The LO–TO splitting is from Born charges and ε∞ found by perturbation theory with r²SCAN.", "On a superlattice under 10 Å across the displacements may be off by 5% or more, since it has few of the long waves on which they rest.", "The sums over the modes are given whether or not the crystal survives to each temperature, and leave out anharmonicity and thermal expansion.", "An instability between the calculated wavevectors could be missed, as could a weak one to a uniform strain.", "The Debye temperature is that of a Debye spectrum with the same mean frequency, and can lie far from the usual one, which rests on the sound waves.", "The dispersion's lines are in the reciprocal axes of the conventional cell, and run from Γ up to the wave that doubles the primitive cell. A point with * is interpolated, which is least sure for the lowest branches, and can make a real mode imaginary. At ζ = 0 the longitudinal modes have their shift for that direction. On a superlattice under 10 Å across, a low mode with * can be off by half or more, as one was in our test of HfVGe."], "caution": "The crystal's structure or ground state is in some doubt; see the notes after the results.", "values": {"has_imaginary_modes": false, "highest_frequency_cm-1": 252, "optical_frequencies_at_gamma_cm-1": [33, 33, 41, 41, 57, 57, 62, 69, 71, 71, 75, 75, 93, 116, 120, 124, 125, 147, 147, 148, 148, 156, 156, 157, 157, 167, 171, 174, 194, 194, 194, 194, 203, 203, 203, 203, 208, 215, 228, 228, 228, 228, 247, 248, 252], "frequencies_at_zone_boundary_cm-1": {"A": [19, 19, 19, 19, 34, 34, 51, 51, 51, 51, 74, 74, 74, 74, 87, 87, 119, 119, 125, 125, 147, 147, 147, 147, 157, 157, 157, 157, 171, 171, 194, 194, 194, 194, 203, 203, 203, 203, 208, 208, 228, 228, 228, 228, 244, 244, 251, 251], "M": [69, 69, 72, 77, 88, 89, 90, 96, 96, 97, 100, 100, 110, 110, 116, 119, 127, 127, 144, 147, 148, 151, 151, 152, 154, 154, 162, 167, 183, 184, 184, 192, 196, 198, 201, 201, 203, 204, 204, 205, 207, 213, 215, 221, 228, 229, 239, 239], "L": [69, 69, 74, 74, 89, 89, 93, 93, 96, 96, 100, 100, 110, 110, 118, 118, 127, 127, 145, 145, 150, 150, 152, 152, 154, 154, 164, 164, 184, 184, 188, 188, 197, 197, 200, 200, 205, 205, 206, 206, 208, 208, 219, 219, 228, 228, 239, 239]}, "dispersion_cm-1": {"(ζ, 0, 0)": {"ζ = 0": [0, 0, 0, 33, 33, 41, 41, 57, 57, 62, 69, 71, 71, 75, 75, 93, 116, 120, 124, 125, 147, 147, 148, 148, 156, 157, 157, 159, 167, 171, 174, 194, 194, 194, 203, 203, 203, 203, 208, 215, 218, 228, 228, 228, 245, 247, 248, 252], "ζ = 1/4*": [56, 59, 59, 62, 71, 74, 77, 79, 82, 86, 95, 99, 106, 106, 112, 114, 116, 119, 122, 127, 145, 147, 147, 149, 152, 159, 160, 171, 172, 173, 176, 182, 193, 196, 196, 197, 204, 204, 205, 211, 214, 219, 222, 223, 234, 234, 239, 243], "ζ = 1/2": [69, 69, 72, 77, 88, 89, 90, 96, 96, 97, 100, 100, 110, 110, 116, 119, 127, 127, 144, 147, 148, 151, 151, 152, 154, 154, 162, 167, 183, 184, 184, 192, 196, 198, 201, 201, 203, 204, 204, 205, 207, 213, 215, 221, 228, 229, 239, 239]}, "(ζ, ζ, 0)": {"ζ = 0": [0, 0, 0, 33, 33, 41, 41, 57, 57, 62, 69, 71, 71, 75, 75, 93, 116, 120, 124, 125, 147, 147, 148, 148, 156, 157, 157, 159, 167, 171, 174, 194, 194, 194, 203, 203, 203, 203, 208, 215, 218, 228, 228, 228, 245, 247, 248, 252], "ζ = 1/3*": [79, 79, 88, 88, 98, 98, 103, 103, 108, 108, 112, 112, 115, 115, 117, 117, 123, 123, 147, 147, 147, 148, 149, 150, 155, 155, 176, 176, 184, 184, 185, 185, 188, 188, 189, 189, 205, 205, 208, 210, 212, 212, 214, 214, 214, 215, 248, 248], "ζ = 1/2": [69, 69, 72, 77, 88, 89, 90, 96, 96, 97, 100, 100, 110, 110, 116, 119, 127, 127, 144, 147, 148, 151, 151, 152, 154, 154, 162, 167, 183, 184, 184, 192, 196, 198, 201, 201, 203, 204, 204, 205, 207, 213, 215, 221, 228, 229, 239, 239]}, "(0, 0, ζ)": {"ζ = 0": [0, 0, 0, 33, 33, 41, 41, 57, 57, 62, 69, 71, 71, 75, 75, 93, 116, 123, 124, 125, 147, 147, 148, 148, 156, 156, 157, 157, 167, 174, 194, 194, 194, 194, 203, 203, 203, 203, 208, 208, 228, 228, 228, 228, 243, 247, 248, 252], "ζ = 1/4*": [10, 10, 17, 27, 27, 45, 45, 50, 56, 56, 72, 72, 75, 75, 78, 92, 116, 122, 124, 125, 147, 147, 148, 148, 157, 157, 157, 157, 168, 173, 194, 194, 194, 194, 203, 203, 203, 203, 208, 208, 228, 228, 228, 228, 243, 246, 249, 252], "ζ = 1/2": [19, 19, 19, 19, 34, 34, 51, 51, 51, 51, 74, 74, 74, 74, 87, 87, 119, 119, 125, 125, 147, 147, 147, 147, 157, 157, 157, 157, 171, 171, 194, 194, 194, 194, 203, 203, 203, 203, 208, 208, 228, 228, 228, 228, 244, 244, 251, 251]}}, "density_of_states": {"bin_width_cm-1": 20, "percent_of_modes": [0, 0, 2, 8, 13, 13, 3, 15, 9, 12, 14, 7, 4]}, "mean_frequency_cm-1": 152, "mean_frequency_by_element_cm-1": {"Ca": 168, "Cu": 142, "Zn": 132, "As": 158}, "debye_temperature_of_the_mean_frequency_K": 292, "widest_gap_cm-1": 0, "zero_point_energy_meV_per_atom": 28.3, "vibrational_free_energy_meV_per_atom": {"50 K": 28, "100 K": 24, "200 K": 4, "298 K": -28, "600 K": -167, "1000 K": -411}, "vibrational_entropy_J_per_K_mol_atoms": {"50 K": 3.5, "100 K": 12.0, "200 K": 25.9, "298 K": 35.1, "600 K": 52.1, "1000 K": 64.7}, "isochoric_heat_capacity_J_per_K_mol_atoms": {"50 K": 7.7, "100 K": 16.8, "200 K": 22.4, "298 K": 23.7, "600 K": 24.6, "1000 K": 24.8}, "isochoric_specific_heat_at_298_K_J_per_g_K": 0.38, "mean_on_site_force_constant_N_per_m": {"Ca": 70, "Cu": 89, "Zn": 78, "As": 125}, "rms_displacement_along_one_axis_at_298_K_Å": {"Ca": 0.096, "Cu": 0.098, "Zn": 0.105, "As": 0.087}, "rms_displacement_along_one_axis_at_0_K_Å": {"Ca": 0.052, "Cu": 0.047, "Zn": 0.048, "As": 0.042}, "rms_displacement_by_axis_at_298_K_Å": {"Ca": {"c": 0.093, "perpendicular to c": 0.097}, "Cu": {"c": 0.116, "perpendicular to c": 0.088}, "Zn": {"c": 0.11, "perpendicular to c": 0.102}, "As": {"c": 0.094, "perpendicular to c": 0.083}}}, "structure": {"cell": {"a": 4.153, "c": 21.88}, "sites": [["Ca", "4e", 0, 0, 0.1595], ["Cu", "2c", "1/3", "2/3", 0.25], ["Zn", "4f", "1/3", "2/3", 0.542], ["As", "2d", "1/3", "2/3", 0.75], ["As", "4f", "1/3", "2/3", 0.0766]], "relaxed_in": "r²SCAN", "starting_structure": "a calculated one, made by putting other elements into a structure from the Materials Project or the Crystallography Open Database and relaxing it with the learned potential PET-OMat"}, "ground_state": {"method": "r²SCAN", "program": "dft", "energy_above_hull_meV_per_atom": 0, "magnetic_order": "none"}, "notes_on_the_results": {"notes": ["The optical frequencies at Γ are without the shift of the longitudinal modes, which takes none above the highest.", "The zone's boundary is listed only where a wave doubles the cell. The softest mode there has 45% of its kinetic energy on As, 26% on Zn, 16% on Ca and 13% on Cu, and moves the atoms mostly perpendicular to c.", "The spectrum has no gap wider than 6 cm⁻¹.", "The remaining notes are on the crystal's structure and ground state.", "In r²SCAN, a gap as narrow as this crystal's is often half the real one, or less."]}, "run_times": {"this_property": ["r²SCAN single point (16 atoms, 200 k-points): 28 s on 4 vCPUs (AMD EPYC).", "r²SCAN single point, 30 runs: from 23 s (16 atoms, 200 k-points) to 92 s (32 atoms, 100 k-points) on 16 vCPUs (AMD EPYC), summing to 32 min.", "r²SCAN DFPT permittivity and Born charges with their ground state (16 atoms, 162 k-points, 392-point k-mesh for the density and further k-points of its own for the field's response): 2.4 min on 16 vCPUs (AMD EPYC).", "phonopy, phonon spectrum and thermal properties from given force constants (16 atoms): 3 s on 4 vCPUs (AMD EPYC).", "phonopy, phonon density of states from given force constants (16 atoms): 2 s on 4 vCPUs (AMD EPYC).", "phonopy, phonon dispersion from given force constants (16 atoms): 1 s on 4 vCPUs (AMD EPYC).", "Together these used 9.1 vCPU-hours."]}}